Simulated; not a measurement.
{"formula": "BaCrSeO6", "space_group": "C2", "property": "surface energy and band edges", "of": {"face": "(0 2 1)", "terminations": ["2 O, with Se at 0.45 Å beneath it as cut", "O, with O at 0.17 Å and Cr at 0.64 Å beneath it as cut"]}, "method": {"name": "r²SCAN on a slab, with HSE06 for the band edges that are marked so", "program": "dft"}, "notes": ["The cut breaks 5.5 Ba–O (2.66 to 2.72 Å), 2.8 Cr–O (1.96 Å) and 2.8 Se–O (1.79 Å) bonds per nm², for the two new faces together.", "The slab's two sides differ, so its energy and stress are their means, and any pair of numbers is in the order of the terminations.", "The slab is bare and stoichiometric. A learned potential (PET-OMat) chose its cut and starting positions, from which r²SCAN relaxed it, with its middle held.", "The remaining notes are on the crystal's structure and ground state.", "r²SCAN can choose the wrong magnetic order, or give one to a crystal that really has none."], "caution": "Some of these results are doubtful; see the notes after them.", "values": {"mean_surface_energy_J_per_m2": null, "ionisation_energy_eV": null, "electron_affinity_eV": null}, "structure": {"cell": {"a": 5.05, "b": 8.49, "c": 5.776, "beta": 91.51}, "sites": [["Ba", "2a", 0, 0, 0], ["Cr", "2b", 0, 0.6727, 0.5], ["Se", "2b", 0, 0.3296, 0.5], ["O", "4c", 0.1106, 0.4887, 0.68], ["O", "4c", 0.183, 0.1935, 0.6797], ["O", "4c", 0.2078, 0.8007, 0.6839]], "relaxed_in": "r²SCAN", "starting_structure": "a calculated one from the Alexandria database", "slab": {"atoms": 90, "thickness_A": 17.1, "surface_cell": {"a": 7.54, "b": 10.1, "gamma": 108.3}}}, "ground_state": {"method": "r²SCAN", "program": "dft", "energy_above_hull_meV_per_atom": 149, "magnetic_order": "antiferromagnetic"}, "notes_on_the_results": {"notes": ["The slab, or the cell that it's set against, may not have kept the crystal's state of spins and orbitals, since the slab has under a quarter of that cell's gap. So its figures are unreliable, and none is given as a value.", "The remaining notes are on the crystal's structure and ground state.", "Without a U, the gap in r²SCAN of a compound with moments on an open d shell can be several times too narrow."], "on_the_method": {"known_error": "None applies, since it gives no value."}}, "run_times": {"this_property": ["The learned potential PET-OMat, first guess at the structure, which DFT may not use (18 atoms): 10 s on 4 vCPUs (AMD EPYC).", "The learned potential PET-OMat, screening and relaxations of candidate slabs, 4 runs: from 59 s (at most 96 atoms, 1 face) to 6.4 min (at most 96 atoms, 12 faces) on 16 vCPUs, summing to 12 min.", "r²SCAN relaxation in a fixed cell, 10 runs (spin-polarised, cell with vacuum): from 2.0 min (36 atoms, 15 k-points, 8 steps) to 28 min (162 atoms, 6 k-points, 10 steps) on 16 vCPUs, summing to 82 min.", "r²SCAN single point, 21 runs (spin-polarised): from 24 s (54 atoms, 6 k-points, cell with vacuum) to 26 min (90 atoms, 48 k-points, cell with vacuum) on 16 vCPUs, summing to 1.8 h.", "r²SCAN single point with band energies, 4 runs (spin-polarised): from 24 s (18 atoms, 90 k-points, bands at 1 k-point) to 32 min (162 atoms, 8 k-points, bands at 17 k-points, cell with vacuum) on 16 vCPUs, summing to 61 min.", "r²SCAN single point with band energies (18 atoms, 32 k-points, bands at 1 k-point, spin-polarised): 41 s on 4 vCPUs (Intel Xeon).", "HSE06 single point with band energies (18 atoms, 32 k-points, bands at 2 k-points, spin-polarised): 97 s on 16 vCPUs (AMD EPYC).", "HSE06 single point, 4 runs (spin-polarised, cell with vacuum): from 7.8 min (54 atoms, 6 k-points) to 24 min (108 atoms, 3 k-points) on 16 vCPUs, summing to 62 min.", "Together these used 87 vCPU-hours.", "These runs were for 4 cuts of its faces together."]}}